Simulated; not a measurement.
{"formula": "LuNiO3", "space_group": "P2_1/c", "property": "band gap and magnetic moments under pressure", "method": {"name": "r²SCAN+U (U = 2.4 eV on Ni), from cells of slightly less and more volume with the shape and atoms relaxed, at 0 K", "program": "dft", "known_error": "In our tests of r²SCAN on nine mostly stiff crystals without moments, the gap's dE/d ln V was on average 1.0 eV from the measured one and its dE/dP 7 meV per GPa, though a soft crystal's error per GPa can be many times that, and those tests say nothing of a magnet's slopes."}, "notes": ["The remaining notes are on the crystal's structure and ground state.", "The measured crystal that matches it was made under high pressure, and may be only metastable at normal pressure.", "In our tests on oxides of divalent Mn or Ni, the gap in r²SCAN with a U was mostly too narrow, by up to 1.8 eV.", "r²SCAN+U can choose the wrong magnetic order, or give one to a crystal that really has none."], "caution": "Some of these results are doubtful; see the notes after them.", "structure": {"cell": {"a": 5.107, "b": 5.483, "c": 8.932, "beta": 124.67}, "sites": [["Lu", "4e", 0.2272, 0.0776, 0.7494], ["Ni", "2a", 0, 0, 0], ["Ni", "2d", 0.5, 0, 0.5], ["O", "4e", 0.143, 0.187, 0.4458], ["O", "4e", 0.2604, 0.7028, 0.4422], ["O", "4e", 0.3696, 0.0373, 0.2567]], "relaxed_in": "r²SCAN+U (U = 2.4 eV on Ni)", "starting_structure": "a measured one from the Crystallography Open Database"}, "values": {"gap_slope_with_pressure_meV_per_GPa": null, "gap_slope_with_log_volume_eV": null, "least_direct_gap_slope_with_log_volume_eV": null, "log_moment_slope_with_log_volume": 1.16, "hydrostatic_bulk_modulus_GPa": 201}, "ground_state": {"method": "r²SCAN+U", "program": "dft", "energy_above_hull_meV_per_atom": 0, "band_gap_eV": 0.45, "magnetic_order": "ferromagnetic"}, "notes_on_the_results": {"notes": ["With 2% less and more volume (steps of 0.02 in ln V), and the shape and atoms relaxed, in the same magnetic order, the pressure changes by +4.21 and −3.83 GPa, which is a bulk modulus of 201 GPa. Each 1% of volume changes a by 0.38%, b by 0.27% and c by 0.37%, and the angles too.", "The r²SCAN+U gap changes by −3 meV when squeezed and by −6 meV when stretched. Those make no single slope. The squeezed side alone gives a dE/d ln V of 0.14 eV and the stretched side −0.28, and neither counts as a result.", "The least direct gap changes by +9 meV when squeezed and by −18 meV when stretched. Those make no single slope. The squeezed side alone gives a dE/d ln V of −0.43 eV and the stretched side −0.90, and neither counts as a result.", "The integral of the spin density's size, which is 0.26 μB per atom, changes by −2.14% when squeezed and by +2.49% when stretched, so d ln m/d ln V is 1.16. The net moment doesn't change."]}, "run_times": {"this_property": ["r²SCAN+U relaxation in a fixed cell, 9 runs (20 atoms, 200 k-points, spin-polarised): from 48 s (1 step) to 5.7 min (6 steps) on 16 vCPUs, summing to 25 min.", "r²SCAN+U single point with band energies, 3 runs (20 atoms, 200 k-points, spin-polarised): from 47 s (bands at 56 k-points) to 85 s (bands at 57 k-points) on 16 vCPUs, summing to 3.0 min.", "Together these used 7.5 vCPU-hours."]}}